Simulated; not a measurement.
{"material": "amorphous Ta₀.₆Ca₀.₄O₁.₉ on GaN", "family": "amorphous insulators on GaN and silicon carbide", "design": {"channel": "GaN", "host": "Ta", "guest": "Ca", "share": 0.4, "nitrogen": 0}, "what": "one cell of amorphous Ta₀.₆Ca₀.₄O₁.₉", "formula": "Ca15Ta22O70", "method": "Quenched from the melt with the learned potential PET-MAD, which also gave the vibrations, and relaxed with its cell in r²SCAN (our DFT code). The gap with vibrations is from one snapshot, so its difference from the gap at rest is noisy. A gap is at Γ. It passes over one filled level for every 20 anions, and up to as many empty ones that are spread over fewer than ten atoms. The optical permittivity is from r²SCAN in VASP.", "check_against_measurements": {"summary": "Barriers for holes were compared with 18 photoemission values from three groups, mostly of simple oxides on GaN. A change of insulator within one group's values was 0.63 eV off, against 1.03 eV for predicting no change, but among the metal oxides alone it was hardly better than predicting no change. Barriers for electrons failed the same check (1.6 eV off, no better than no change), and oxynitrides, the interface's own dipole and the other properties are unchecked.", "properties": {"barrier for holes": {"bar": "missed, with an error in a change of 0.63 eV, where 0.5 was allowed and predicting no change gives 1.03", "least_change_taken_as_resolved": "0.65 eV"}}, "failed": {"barrier for electrons": "an error in a change of 1.63 eV, against a bar of 0.50 and 1.60 for predicting no change"}}, "known_limit": "Against 12 measured cases on GaN and SiC, ten of this method's conduction edges were within about 0.8 eV, as often high as low. MgO's was about 3 eV too low, and that of an oxide of Al and Ti 1.5 eV too high. So a change in the barrier for electrons between insulators was no better than predicting none.", "caveats": ["By our own rule, a cell is partly crystallised if its cations' strongest Bragg peak is over half a perfect crystal's. Glassy ones have 0.15 to 0.4 of it, and some lie between.", "The hybrid's gaps of these glasses can miss those of real films by about 2 eV either way. Silica's is 9.9 eV against a measured 8.9 (Afanas'ev and Stesmans, 2000), and MgO's barriers on GaN are 2.3 eV for holes and 0.1 for electrons, against a measured 1.2 and 2.8 (Supardan and colleagues, 2019)."], "quench_ps": 14.4, "partly_crystallised": false, "density_g_cm3": 5.829, "optical_permittivity_zz": 3.551, "gap_ev": {"r2scan": 4.312, "hse06": 5.38, "dielectric_dependent_pbe0": 6.442, "dielectric_dependent_pbe0_with_vibrations": 6.284}, "cations": {"Ca": {"anions_around": 6.6, "median_bond_angstrom": 2.414}, "Ta": {"anions_around": 5.636, "median_bond_angstrom": 1.962}}, "largest_force_left_ev_angstrom": 0.038, "structure_from_learned_potential": {"lattice_angstrom": [[11.714, 0.0, 0.0], [0.0, 11.714, 0.0], [0.0, 0.0, 11.714]], "sites_fractional": [["Ta", 0.8011, 0.7025, 0.1498], ["Ta", 0.2588, 0.3736, 0.7813], ["Ca", 0.2634, 0.6496, 0.7756], ["O", 0.3021, 0.247, 0.6694], ["O", 0.4998, 0.7797, 0.4274], ["Ta", 0.7061, 0.4101, 0.6487], ["O", 0.2738, 0.1, 0.488], ["Ta", 0.0071, 0.5477, 0.241], ["O", 0.3602, 0.3637, 0.4553], ["O", 0.377, 0.3563, 0.1086], ["O", 0.2972, 0.4771, 0.9047], ["Ta", 0.4247, 0.8083, 0.5759], ["O", 0.5869, 0.0324, 0.2014], ["Ta", 0.4398, 0.9928, 0.1706], ["O", 0.5796, 0.2778, 0.9755], ["O", 0.0177, 0.1268, 0.4253], ["O", 0.3494, 0.1229, 0.1592], ["O", 0.6897, 0.0398, 0.6253], ["O", 0.5582, 0.5038, 0.8878], ["Ta", 0.4608, 0.3853, 0.9786], ["O", 0.2246, 0.7311, 0.2904], ["Ca", 0.252, 0.1252, 0.9003], ["O", 0.4621, 0.9839, 0.5813], ["O", 0.1076, 0.4475, 0.7291], ["O", 0.8618, 0.6908, 0.534], ["Ta", 0.8908, 0.8192, 0.4425], ["Ta", 0.1704, 0.1392, 0.1893], ["Ta", 0.7242, 0.5219, 0.9029], ["O", 0.7069, 0.635, 0.0134], ["Ca", 0.1747, 0.2677, 0.4818], ["Ca", 0.4098, 0.2627, 0.2903], ["O", 0.8746, 0.592, 0.8684], ["O", 0.0968, 0.6608, 0.8685], ["O", 0.6959, 0.6139, 0.2612], ["O", 0.2585, 0.9355, 0.9349], ["O", 0.065, 0.5648, 0.3965], ["Ca", 0.6619, 0.6895, 0.489], ["O", 0.8104, 0.2417, 0.2598], ["O", 0.4447, 0.653, 0.6196], ["Ta", 0.9967, 0.3181, 0.7503], ["Ca", 0.5197, 0.7025, 0.0667], ["O", 0.1376, 0.2665, 0.8302], ["O", 0.0988, 0.6116, 0.1277], ["O", 0.7372, 0.8449, 0.4114], ["Ca", 0.1905, 0.4009, 0.072], ["Ca", 0.9693, 0.6016, 0.6838], ["O", 0.8807, 0.2275, 0.8248], ["Ca", 0.6008, 0.9841, 0.4165], ["O", 0.925, 0.7425, 0.0513], ["O", 0.5373, 0.5382, 0.422], ["Ca", 0.9082, 0.3102, 0.0982], ["O", 0.8761, 0.5352, 0.1417], ["O", 0.7758, 0.1101, 0.4183], ["O", 0.5914, 0.8669, 0.8439], ["O", 0.3966, 0.8278, 0.1538], ["Ta", 0.3309, 0.0913, 0.6339], ["Ta", 0.6913, 0.2545, 0.3728], ["O", 0.167, 0.2081, 0.0464], ["O", 0.3581, 0.8294, 0.7259], ["O", 0.2067, 0.0233, 0.6913], ["O", 0.663, 0.0801, 0.8447], ["O", 0.3727, 0.2852, 0.8757], ["O", 0.9161, 0.9446, 0.2928], ["Ta", 0.9115, 0.1016, 0.3142], ["O", 0.0011, 0.1525, 0.1875], ["Ta", 0.3957, 0.8898, 0.8855], ["Ca", 0.6757, 0.9804, 0.0262], ["O", 0.5578, 0.1757, 0.3964], ["O", 0.0643, 0.8045, 0.4156], ["O", 0.9085, 0.7078, 0.2801], ["O", 0.5898, 0.823, 0.633], ["O", 0.5341, 0.502, 0.1029], ["Ta", 0.1672, 0.6788, 0.457], ["O", 0.0436, 0.3992, 0.2198], ["Ca", 0.8667, 0.1039, 0.5941], ["Ca", 0.0693, 0.8288, 0.2075], ["O", 0.6784, 0.3002, 0.7508], ["Ca", 0.1266, 0.9684, 0.5031], ["O", 0.4081, 0.9454, 0.3254], ["Ta", 0.5845, 0.9758, 0.7197], ["O", 0.1397, 0.6736, 0.6118], ["O", 0.3238, 0.4757, 0.6704], ["O", 0.2137, 0.2463, 0.297], ["O", 0.6022, 0.3642, 0.2828], ["Ta", 0.3751, 0.779, 0.3097], ["O", 0.7416, 0.3404, 0.5008], ["O", 0.8776, 0.4207, 0.683], ["Ta", 0.0013, 0.6019, 0.9736], ["O", 0.4527, 0.6459, 0.2473], ["O", 0.02, 0.2349, 0.6229], ["O", 0.7851, 0.1511, 0.0292], ["O", 0.1698, 0.9841, 0.2204], ["O", 0.4334, 0.0377, 0.7842], ["O", 0.9319, 0.9315, 0.5478], ["O", 0.3078, 0.5933, 0.448], ["Ca", 0.5532, 0.6842, 0.7759], ["O", 0.5534, 0.4382, 0.6099], ["O", 0.7753, 0.3846, 0.9581], ["Ta", 0.4132, 0.4908, 0.5278], ["O", 0.4101, 0.7296, 0.9126], ["O", 0.6986, 0.8192, 0.132], ["O", 0.7058, 0.5573, 0.7332], ["Ta", 0.7235, 0.217, 0.9028], ["O", 0.2875, 0.8192, 0.4828], ["O", 0.0261, 0.4442, 0.9738], ["Ta", 0.5674, 0.5249, 0.2595], ["O", 0.4805, 0.9634, 0.0095]]}, "structure_after_r2scan": {"lattice_angstrom": [[11.546, -0.034, -0.195], [-0.034, 11.869, -0.199], [-0.195, -0.199, 11.86]], "sites_fractional": [["Ta", 0.7961, 0.7026, 0.1516], ["Ta", 0.2649, 0.3761, 0.7765], ["Ca", 0.2646, 0.6511, 0.7696], ["O", 0.2964, 0.2478, 0.6667], ["O", 0.4997, 0.773, 0.4303], ["Ta", 0.7043, 0.4064, 0.653], ["O", 0.2842, 0.1036, 0.4836], ["Ta", 0.0149, 0.5445, 0.2288], ["O", 0.3534, 0.368, 0.4538], ["O", 0.371, 0.3461, 0.1024], ["O", 0.3092, 0.475, 0.9056], ["Ta", 0.4277, 0.8066, 0.5761], ["O", 0.5956, 0.0329, 0.2061], ["Ta", 0.4469, 0.9881, 0.1769], ["O", 0.5797, 0.2784, 0.9697], ["O", 0.0195, 0.1359, 0.4307], ["O", 0.3485, 0.1118, 0.1768], ["O", 0.6944, 0.0361, 0.6268], ["O", 0.5533, 0.5013, 0.8928], ["Ta", 0.4567, 0.3832, 0.9797], ["O", 0.2239, 0.7293, 0.2882], ["Ca", 0.2426, 0.1225, 0.8881], ["O", 0.4641, 0.9809, 0.5832], ["O", 0.1146, 0.4476, 0.7269], ["O", 0.8663, 0.697, 0.5337], ["Ta", 0.8928, 0.8198, 0.4411], ["Ta", 0.1684, 0.1311, 0.1957], ["Ta", 0.72, 0.52, 0.906], ["O", 0.6992, 0.6307, 0.0195], ["Ca", 0.1753, 0.2684, 0.4855], ["Ca", 0.4058, 0.2666, 0.2912], ["O", 0.8647, 0.6003, 0.871], ["O", 0.0926, 0.666, 0.8576], ["O", 0.6931, 0.6176, 0.2641], ["O", 0.2576, 0.9371, 0.9217], ["O", 0.0666, 0.5642, 0.3857], ["Ca", 0.6654, 0.6904, 0.4881], ["O", 0.809, 0.2422, 0.2673], ["O", 0.452, 0.6536, 0.6193], ["Ta", 0.9958, 0.3264, 0.7637], ["Ca", 0.5049, 0.6862, 0.0645], ["O", 0.1414, 0.282, 0.846], ["O", 0.0963, 0.6171, 0.1176], ["O", 0.7362, 0.8447, 0.4109], ["Ca", 0.1812, 0.3725, 0.0424], ["Ca", 0.9717, 0.605, 0.6834], ["O", 0.8824, 0.2344, 0.8341], ["Ca", 0.6066, 0.9904, 0.4246], ["O", 0.9191, 0.7368, 0.0523], ["O", 0.538, 0.5379, 0.4234], ["Ca", 0.8926, 0.31, 0.1122], ["O", 0.8711, 0.5294, 0.1508], ["O", 0.7757, 0.1149, 0.4221], ["O", 0.591, 0.8753, 0.8456], ["O", 0.4007, 0.8238, 0.1556], ["Ta", 0.3334, 0.093, 0.631], ["Ta", 0.6895, 0.2577, 0.3773], ["O", 0.166, 0.1797, 0.0475], ["O", 0.3598, 0.8296, 0.7215], ["O", 0.2061, 0.0263, 0.6772], ["O", 0.6656, 0.0809, 0.8428], ["O", 0.3708, 0.2806, 0.8715], ["O", 0.9165, 0.9493, 0.2993], ["Ta", 0.9099, 0.1046, 0.3191], ["O", 0.9968, 0.1524, 0.1933], ["Ta", 0.3991, 0.8938, 0.881], ["Ca", 0.6766, 0.9824, 0.0262], ["O", 0.555, 0.18, 0.3994], ["O", 0.0657, 0.8017, 0.4124], ["O", 0.9093, 0.7147, 0.2779], ["O", 0.5948, 0.824, 0.6374], ["O", 0.5298, 0.494, 0.1071], ["Ta", 0.1676, 0.6786, 0.4548], ["O", 0.0565, 0.4005, 0.1964], ["Ca", 0.875, 0.1018, 0.597], ["Ca", 0.0639, 0.8259, 0.2103], ["O", 0.6773, 0.2962, 0.7487], ["Ca", 0.1355, 0.9732, 0.4709], ["O", 0.4185, 0.9399, 0.3281], ["Ta", 0.5882, 0.9781, 0.7201], ["O", 0.1406, 0.6692, 0.6063], ["O", 0.3298, 0.478, 0.6705], ["O", 0.2082, 0.2436, 0.2996], ["O", 0.6017, 0.3649, 0.2864], ["Ta", 0.3774, 0.7764, 0.3083], ["O", 0.7458, 0.3451, 0.5042], ["O", 0.8769, 0.4261, 0.6952], ["Ta", 0.0033, 0.6092, 0.9652], ["O", 0.4482, 0.6399, 0.2464], ["O", 0.0178, 0.2381, 0.6398], ["O", 0.783, 0.1566, 0.0301], ["O", 0.1608, 0.9851, 0.249], ["O", 0.4338, 0.0383, 0.7823], ["O", 0.941, 0.9354, 0.5412], ["O", 0.3085, 0.5945, 0.4477], ["Ca", 0.5609, 0.6915, 0.7781], ["O", 0.5507, 0.4282, 0.604], ["O", 0.7746, 0.3871, 0.9611], ["Ta", 0.4139, 0.493, 0.5283], ["O", 0.4114, 0.7353, 0.9061], ["O", 0.7, 0.8215, 0.1327], ["O", 0.6959, 0.5512, 0.738], ["Ta", 0.7231, 0.2202, 0.9029], ["O", 0.2884, 0.8191, 0.4809], ["O", 0.0204, 0.4529, 0.9534], ["Ta", 0.5662, 0.5242, 0.2631], ["O", 0.4778, 0.9645, 0.0146]]}, "run_times": ["r²SCAN and HSE06 on the channel's crystal in our DFT code (4 atoms): 11 s on 16 vCPUs (Intel Xeon).", "melt, quench and vibrations of the glass with PET-MAD, 6 runs (107 atoms): 1,321 to 2,047 s each on 4 vCPUs (AMD EPYC).", "r²SCAN relaxation of the glass in our DFT code, 6 runs (107 atoms): 217 to 996 s each on 16 vCPUs (AMD EPYC, Intel Xeon).", "levels of the glass in our DFT code, once with HSE06 and twice with dielectric-dependent PBE0, 6 runs (107 atoms): 280 to 1,540 s each on 16 vCPUs (AMD EPYC, Intel Xeon).", "melt and quench of the insulator on the channel with PET-MAD, 10 runs (284 atoms): 825 to 2,512 s each on 16 vCPUs (AMD EPYC, Intel Xeon).", "r²SCAN relaxation of the stack in our DFT code, 10 runs (374 atoms): 382 to 1,075 s each on 16 vCPUs (AMD EPYC, Intel Xeon)."]}